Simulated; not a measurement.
{"formula": "Sc2RhPt", "space_group": "P4/mmm", "property": "relaxed structure and formation energy", "method": {"name": "r²SCAN", "program": "our DFT code", "known_error": "On alloys and other crystals with few anions or none in our tests, it missed measured formation enthalpies by 0.05 eV per atom and volumes by 1.5% on average. Its competing phases and elements may have used one too. Put on one zero, their energies agreed within 0.13 meV per atom in nine of ten, but about one magnetic run in fifty ended in another state."}, "notes": ["A learned potential took the relaxation's first steps, and DFT finished it. No distortion of lower symmetry was looked for, except any that an order of spins or orbitals brings, so the crystal may be unstable against one.", "The values with spin–orbit coupling rest on a further run, with no atom moved. All the others leave it out. In our tests on six compounds, our DFT code and VASP differed by 0.01 eV per atom on average in the coupling's effect on the formation energy.", "The hull is built from a list of measured and predicted phases of these elements, in the same method. Most of those were relaxed by a learned potential and then loosely by DFT, which in a few left the potential's cell as it was.", "In our tests the cohesive energies of 22 transition metals missed by 0.4 eV per atom on average, and a compound carries its elements' errors in proportion.", "The states at the Fermi level are averaged over about 0.1 eV.", "The formation energy is relative to hcp Sc (ferromagnetic in r²SCAN, unlike the real metal; the moments lower that metal by about 40 meV per Sc atom), fcc Rh and fcc Pt."], "caution": "Some of these results are doubtful; see the notes after them.", "values": {"formation_energy_eV_per_atom": -1.182, "energy_above_hull_meV_per_atom": 15, "cohesive_energy_eV_per_atom": 5.98, "band_gap_eV": 0.0, "states_at_fermi_level_per_eV_per_atom": 0.48, "unenhanced_sommerfeld_coefficient_mJ_per_K2_per_mol_of_atoms": 1.14, "density_g_per_cm3": 9.4, "volume_Å3_per_atom": 17.14, "magnetic_order": "none", "formation_energy_with_spin_orbit_eV_per_atom": -1.167, "band_gap_with_spin_orbit_eV": 0.0, "states_at_fermi_level_with_spin_orbit_per_eV_per_atom": 0.48, "dimensions_of_bonding": 3, "is_polar": false, "nearest_neighbours_Å": {"Sc–Rh": 2.8, "Sc–Pt": 2.83}, "neighbours": {"Sc": "4 Rh at 2.80 Å, 4 Pt at 2.83 Å and 6 Sc (5 at 3.23 and 1 at 3.33 Å)", "Rh": "8 Sc at 2.80 Å, 4 Rh at 3.23 Å and 2 Pt at 3.28 Å", "Pt": "8 Sc at 2.83 Å, 4 Pt at 3.23 Å and 2 Rh at 3.28 Å"}, "lowest_mixture_of_other_formulas": [{"formula": "ScPt", "space_group": "Cmcm", "share_of_atoms": 0.5, "formation_energy_eV_per_atom": -1.32, "structure_is_from": "OQMD"}, {"formula": "ScRh", "space_group": "Pm-3m", "share_of_atoms": 0.5, "formation_energy_eV_per_atom": -1.075, "structure_is_from": "the Materials Project"}], "energy_above_that_mixture_meV_per_atom": 15}, "structure": {"cell": {"a": 3.234, "c": 6.556}, "sites": [["Sc", "2g", 0, 0, 0.2464], ["Rh", "1c", 0.5, 0.5, 0], ["Pt", "1d", 0.5, 0.5, 0.5]], "relaxed_in": "r²SCAN", "before_relaxation": {"source": "a calculated one from the Alexandria database", "space_group": "P4/mmm", "cell": {"a": 3.247, "c": 6.605}, "sites": [["Sc", "2g", 0, 0, 0.2447], ["Rh", "1c", 0.5, 0.5, 0], ["Pt", "1d", 0.5, 0.5, 0.5]]}}, "notes_on_the_results": {"notes": ["The ScPt in the mixture lies 15 meV per atom below a measured form, which is in space group Pm-3m (COD 1523662).", "Learned potentials relaxed some other structures of this formula and put them higher, and DFT didn't calculate them, so one may still be lower. The nearest is in space group Fm-3m, and is estimated to lie about 10 meV per atom higher.", "The relaxed crystal is itself among the listed phases, one from Alexandria.", "No lower state came from starting with parallel or opposed spins."]}, "run_times": {"relaxation_and_ground_state": ["The learned potential PET-MAD, first guess at the structure, which DFT may not use (4 atoms): 10 s on 4 vCPUs (Intel Xeon).", "Our DFT code, r²SCAN single point, 10 runs: from 7 s (4 atoms, 128 k-points, spin-polarised) to 21 s (8 atoms, 256 k-points, spin-polarised, light settings) on 4 vCPUs (AMD EPYC), summing to 2.0 min.", "Our DFT code, r²SCAN relaxation (4 atoms, 512 k-points, 5 steps): 11 s on 4 vCPUs (AMD EPYC).", "Our DFT code, r²SCAN relaxation (4 atoms, 3,072 k-points, 9 steps): 14 s on 16 vCPUs (AMD EPYC).", "Our DFT code, r²SCAN single point with band energies (4 atoms, 648 k-points, bands at 269 k-points): 14 s on 4 vCPUs (AMD EPYC).", "Our DFT code, r²SCAN single point with density of states (4 atoms, 2,000 k-points): 12 s on 4 vCPUs (AMD EPYC).", "Our DFT code, r²SCAN+SOC single point with density of states (4 atoms, 2,000 k-points): 16 s on 16 vCPUs (AMD EPYC).", "Together these used 19 vCPU-minutes."]}}